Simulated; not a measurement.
{"formula": "Y5AlTe4", "space_group": "I4/m", "property": "optical response and colour of a metal", "method": {"name": "r²SCAN+rVV10", "program": "dft", "known_error": "In our tests on 21 metals, its reflectance near 633 nm missed the measured one by 4 percentage points in the median, but by 19 to 28 in copper, TiN and AuAl₂, and in an earlier test by 38 in VN."}, "notes": ["The spectrum is that of independent particles, without local fields or spin–orbit coupling. The free electrons' damping isn't calculated, but taken as 0.1 eV. The transitions between bands are smeared by 0.1 eV, and their lifetimes, which would smooth peaks and dips, are left out.", "A reflectance is a flat surface's at normal incidence, and the colour is that of its mirror reflection in daylight. They and ε are means over polarisations. The film is free-standing and has that mean ε, and the sunlight is AM1.5G. The sphere is far smaller than the wavelength, and a value for a range is a mean over photon energy. The dip is the lowest clear local minimum from 390 to 750 nm, and its place is only rough.", "The lowest plasmon is taken as the first energy at which ε₁ rises through zero with an ε₂ under 2, or under 5 if that zero is sharp. The strongest peak of energy loss can lie far higher. Over 8 eV ε₁ often grazes zero, so the plasmon can be many eV wide, and another zero could have counted. Its energy hasn't been tested against measurement."], "structure": {"cell": {"a": 9.716, "c": 6.112}, "sites": [["Y", "2a", 0, 0, 0], ["Y", "8h", 0.2172, 0.4039, 0], ["Al", "2b", 0, 0, 0.5], ["Te", "8h", 0.0941, 0.696, 0]], "relaxed_in": "r²SCAN+rVV10", "starting_structure": "a calculated one from the Alexandria database"}, "values": {"unscreened_plasma_energy_of_free_electrons_eV": 3.45, "least_unscreened_plasma_energy_over_polarisations_eV": 3.25, "polarisation_of_plasmon_and_onset": "along c", "lowest_plasmon_eV": 15.61, "interband_onset_eV": null, "reflectance_percent": {"450 nm": 29, "550 nm": 34, "633 nm": 34, "650 nm": 34}, "permittivity_at_633_nm": {"ε1": 3.2, "ε2": 8.6}, "dip_in_reflectance": {"wavelength_nm": 410, "reflectance_percent": 26}, "interband_ε2": {"0.5 eV": 17, "0.75 eV": 7.8, "1 eV": 8.1, "1.25 eV": 11, "1.5 eV": 12, "2 eV": 8.5, "3 eV": 5.5, "5 eV": 7.4}, "colour_CIELAB": {"L*": 65, "a*": -2, "b*": 6, "C*": 6}, "sunlight_absorbed_by_an_opaque_piece_percent": 59, "daylight_through_a_10_nm_film_percent": 46, "width_of_hyperbolic_range_eV": 0.0, "absorption_of_a_small_sphere_in_water_um2_per_um3": {"400 to 700 nm": 19, "700 to 1350 nm": 11}, "mean_interband_ε2_from_800_to_2500_nm": 10}, "ground_state": {"method": "r²SCAN+rVV10", "program": "dft", "energy_above_hull_meV_per_atom": 13, "magnetic_order": "none"}, "notes_on_the_results": {"notes": ["The free electrons' plasma energy is 3.45 eV (3.2 across c and 3.8 along c). The plasmon is given for light polarised along c, where the crystal conducts best. That polarisation's ε₁ first rises through zero at 1.32 eV, but with an ε₂ of 9.5 that is too damped to count as a plasmon. The lowest zero that is sharp, or has little loss, is the plasmon at 15.61 eV.", "Up to 8 eV, the mean ε₂ of the transitions between bands has local peaks of 12 at 1.4 eV and 8.6 at 5.3 eV. For light polarised along c, the ε₂ of the transitions between bands is already over 1 at 0.3 eV, the lowest energy that is looked at, so no onset is given. A clear window, in which it stays under 1 just above the plasmon, is looked for only where the plasmon lies under 5 eV.", "At 633 nm, depending on the polarisation, it reflects 36% across c and 32% along c, a contrast of 4 points.", "Between 0.5 and 5 eV, a small sphere of it in water absorbs with its most prominent peak at 2.75 eV, where its cross-section for each volume is 24 μm² per μm³ and ε is 2.1 + 7.0i for the polarisation that absorbs most. By 5 eV that cross-section has risen further, to 40. The sphere's plasmon needs ε₁ near −3.5 and a small ε₂.", "From 0.98 eV to 1.32 eV, ε₁ is negative for one polarisation and positive for another, and that is the widest of several such stretches. But to count as hyperbolic it has to be larger in size than ε₂ in both, and no such range is 0.05 eV wide. Within that stretch it comes nearest at 1.04 eV, where ε is 2.2 + 9.0i across c and −2.3 + 11i along c."]}, "run_times": {"this_property": ["r²SCAN+rVV10 single point with independent-particle optics (10 atoms, 256 k-points, 104 empty bands): 11 min on 16 vCPUs (AMD EPYC)."]}}